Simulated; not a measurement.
{"formula": "Ba3(BO3)As", "space_group": "P6_3/mmc", "property": "point defect", "of": {"defect": "Si on B's site"}, "method": {"name": "DD-RSH-CAM supercell at one k-point, with the atoms held where r²SCAN left them after a search in PBEsol, and corrected for its size", "program": "VASP 6.6.1, with our DFT code for the band gap and the permittivities, and pydefect 0.10.1 for the correction", "known_error": "Seventeen donors' levels were 0.19 eV from measured ones on average, but the six deeper than 0.1 eV were 0.4 off and the worst 1.7."}, "notes": ["Charges from +1 to −1 were calculated, in a supercell of 48 atoms whose images lie 9.6 Å apart. There, at one mean-value k-point, away from Γ, VASP relaxed eight defect structures with PBEsol, and then, with r²SCAN, the best at each charge that the defect held. A relaxation stops, often at its first step in the second functional, once it is predicted to gain under 4 meV more in the first or 8 meV in the second, and that gain is counted. One that runs out of steps may have up to 50 meV left. The size correction (after Kumagai and Oba) uses a static permittivity of 13.6 to 15.2 by axis.", "VASP then ran DD-RSH-CAM on four of the defect's structures and on the perfect cell, with the atoms held. Those are the states that were stable in r²SCAN or might become so, and the hybrid hasn't tested any other charge. The valence-band top is the perfect cell's highest level, moved by r²SCAN's step from its k-point to the true top, and the gap of 2.9 eV is DD-RSH-CAM's by our DFT code. DD-RSH-CAM's share of exact exchange falls from 100% at short range to 21% at long range, which is the inverse of the crystal's electronic permittivity, and is half way between at 0.4 Å.", "Only the nearest neighbours are listed, so longer bonds may be left out.", "In our tests on nine oxides of Zn, Cd or main-group metals, DD-RSH-CAM's gap was always wider than the measured one, by 0.7 eV on average. So this gap may be too wide, and levels may lie nearer one edge or both than is given.", "The remaining notes are on the crystal's structure and ground state.", "The gap in r²SCAN is typically 20 to 30% too narrow, by our tests."], "caution": "Some of these results are doubtful; see the notes after them.", "values": {"host_band_gap_eV": 2.87, "stable_charges": [1, 0, -1], "transition_levels": [{"charges": "+1/0", "above_valence_band_eV": 1.09, "below_conduction_band_eV": 1.78}, {"charges": "0/-1", "above_valence_band_eV": 1.59, "below_conduction_band_eV": 1.29}]}, "structure": {"cell": {"a": 5.534, "c": 13.914}, "sites": [["Ba", "2b", 0, 0, 0.25], ["Ba", "4f", "1/3", "2/3", 0.6021], ["B", "2c", "1/3", "2/3", 0.25], ["As", "2a", 0, 0, 0], ["O", "6h", 0.4782, 0.9564, 0.25]], "relaxed_in": "r²SCAN", "starting_structure": "a measured one from the Crystallography Open Database"}, "ground_state": {"method": "r²SCAN", "program": "our DFT code", "energy_above_hull_meV_per_atom": 0, "magnetic_order": "none"}, "notes_on_the_results": {"notes": ["As the Fermi level rises through the gap, the defect's charge goes from +1 to 0, then −1. (+1/0) lies 1.09 eV above the valence-band top and 1.78 eV below the conduction-band bottom. (0/−1) lies 1.59 eV above the valence-band top and 1.29 eV below the conduction-band bottom.", "Counting from the valence-band top, the study from r²SCAN's energies, in HSE06's gap of 2.3 eV, has (+1/0) unsettled at 0.51 eV; (0/−1) at 1.17 eV. That puts (0/−1) 1.13 eV below HSE06's conduction-band bottom. That study's energy at a charge of 0 isn't plain r²SCAN's, whose self-interaction tends to spread a carrier. The trapped hole's energy is taken from its orbital, as calculated in the same structure without that carrier.", "At a charge of +1, it has 3 O at 1.56 Å, where B had 3 O at 1.39 Å. At a charge of 0, with one unpaired electron and 82% of the atoms' spin on one Si and three O, it has 3 O at 1.61 Å, where B had 3 O at 1.39 Å, and lies 0.5 Å off the site. At a charge of −1, it has 3 O at 1.67 Å, where B had 3 O at 1.39 Å, and lies 0.7 Å off the site.", "At a charge of −1, DD-RSH-CAM leaves a force of 0.9 eV/Å, net of any in the perfect cell, on an atom, so that state might gain up to some tenths of an eV by relaxing. With self-interaction taken out, the study in r²SCAN traps a hole 1.17 eV from the valence-band top, at a charge of 0. Methods can differ by half an eV or more on such a carrier, even on one structure."]}, "run_times": {"this_property": ["Our DFT code, r²SCAN DFPT permittivity and Born charges with their ground state (16 atoms, 50 k-points, further k-points of its own for the field's response): 34 s on 16 vCPUs (AMD EPYC).", "Our DFT code, RPA@r²SCAN dielectric matrix at one q-point with its ground state (16 atoms, 4 k-points, 1,539 empty bands, 150 eV screening cutoff): 44 s on 16 vCPUs (AMD EPYC).", "Our DFT code, DD-RSH-CAM single point (16 atoms, 32 k-points): 46 s on 16 vCPUs (AMD EPYC).", "Our DFT code, DD-RSH-CAM's screened stand-in single point with band energies (16 atoms, 32 k-points, bands at 1 k-point): 62 s on 16 vCPUs (AMD EPYC).", "Our DFT code, r²SCAN single point (16 atoms, 32 k-points): 8 s on 4 vCPUs (AMD EPYC).", "Our DFT code, HSE06 single point with band energies (16 atoms, 32 k-points, bands at 1 k-point): 52 s on 16 vCPUs (AMD EPYC).", "Our DFT code, r²SCAN single point with band energies (16 atoms, 81 k-points, bands at 4 k-points): 14 s on 4 vCPUs (AMD EPYC).", "Our DFT code, r²SCAN DFPT Γ-point phonons, permittivity and Born charges with their ground state (16 atoms, 50 k-points, further k-points of its own for the field's response): 59 s on 16 vCPUs (AMD EPYC).", "pydefect, finite-size charge corrections, 16 runs: 2 to 3 s each on 4 vCPUs, summing to 38 s.", "Its runs, timed or not, include those on the perfect crystal, and the semilocal search for the defect's structures."]}}